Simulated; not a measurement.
{"formula": "Na2PuSe2S", "space_group": "C2/m", "property": "effective masses", "method": {"name": "r²SCAN without spin–orbit coupling or phonons, as the bare bands' conductivity masses, averaged over each edge's carriers at 300 K", "program": "The DFT code and BoltzTraP2 26.3.1", "known_error": "We have no test on magnets or on bands as narrow as its electrons', whose masses depend strongly on the functional, and whose real carriers often hop as small polarons."}, "notes": ["A carrier's mass is the harmonic mean over directions.", "The distance to the next band is the least at one k-point, among the states within 0.1 eV of the edge.", "A density-of-states mass is that of one band with both spins which would hold as many carriers.", "The moments are held in their order, which a real crystal may have lost at 300 K. Another order, even of nearly the same energy, can halve or double a heavy mass.", "In reality an actinide's 5f bands are much changed by spin–orbit coupling and by correlation, which are left out, so the figures for any edge that is made of them are only a rough guide.", "Coordinates of k are in the reciprocal axes of the conventional cell.", "The remaining notes are on the crystal's structure and ground state.", "A partly filled 5f shell has several states in r²SCAN, and a calculation can end in one that is up to 0.1 eV per atom above the lowest, with another gap and another ranking of the magnetic orders.", "r²SCAN puts the filled 5f levels of plutonium too high and the empty ones too low, so the real gap may be much wider than r²SCAN's.", "r²SCAN can choose the wrong magnetic order, or give one to a crystal that really has none."], "caution": "Some of these results are doubtful; see the notes after them.", "values": {"electron_mass_mₑ": 10, "electron_masses_by_direction_mₑ": {"at 17° from a": 4.7, "along b": 22, "at 17° from the normal to the ab plane": 24}, "electron_density_of_states_mass_mₑ": 8.4, "effective_density_of_conduction_states_at_300_K_per_cm3": 6.1e+20, "conduction_bottom_at": "near k = (0.13, 0.04, 0.16)", "distance_to_the_next_conduction_band_of_its_spin_eV": 0.0, "distance_to_the_conduction_bottom_of_the_other_spin_eV": 1.47, "hole_mass_mₑ": 1.4, "hole_masses_by_direction_mₑ": {"along b": 0.61, "at 5° from c": 3.4, "at 5° from the normal to the bc plane": 5.2}, "hole_density_of_states_mass_mₑ": 1.4, "effective_density_of_valence_states_at_300_K_per_cm3": 4.2e+19, "valence_top_at": "zone-boundary point k = (0, 1, 0.5)", "distance_to_the_next_valence_band_of_its_spin_eV": 0.03, "distance_to_the_valence_top_of_the_other_spin_eV": 0.51}, "structure": {"cell": {"a": 7.155, "b": 12.461, "c": 7.156, "beta": 110.04}, "sites": [["Na", "2a", 0, 0, 0], ["Na", "2d", 0, 0.5, 0.5], ["Na", "4g", 0, 0.3466, 0], ["Pu", "4h", 0, 0.1622, 0.5], ["Se", "8j", 0.2461, 0.1773, 0.2656], ["S", "4i", 0.2154, 0, 0.7244]], "relaxed_in": "r²SCAN", "starting_structure": "a calculated one from the Open Quantum Materials Database"}, "ground_state": {"method": "r²SCAN", "program": "dft", "energy_above_hull_meV_per_atom": 3, "magnetic_order": "ferromagnetic", "kind_of_order_is_decided_in_this_method": false}, "notes_on_the_results": {"notes": ["The gap of these bands, 0.45 eV, is well under HSE06's, 1.28, so their edges may be other states than the real ones, or have other shapes.", "The remaining notes are on the crystal's structure and ground state.", "The ground state's moments on plutonium are the spins alone, without the orbital moments that spin–orbit coupling brings. The real moments on plutonium, and their order, may be quite different, or they may vanish.", "The magnetic order is undecided, since the lowest states are too close to rank with confidence.", "The gap depends on the order: in r²SCAN and on the same k-points, another state, with opposed spins and no net moment, has a gap that is 0.07 eV wider."]}, "run_times": {"this_property": ["r²SCAN single point with band energies, 7 runs (12 atoms, 192 k-points, spin-polarised): from 1.7 min (bands at 1 k-point) to 2.5 min (bands at 320 k-points) on 16 vCPUs (Intel Xeon), summing to 15 min.", "BoltzTraP2, band interpolation and Boltzmann transport (12 atoms, 8 bands, 624 irreducible k-points): 25 s on 4 vCPUs (AMD EPYC).", "Together these used 4.1 vCPU-hours."]}}